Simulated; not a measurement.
{"formula": "LaIr2Ga5", "space_group": "Immm", "property": "electric field gradients and quadrupole couplings", "method": {"name": "r²SCAN", "program": "dft", "known_error": "These runs use's own PAW data, which differ from the ground state's."}, "notes": ["The gradients are for atoms at rest. Vzz is the tensor's principal value of largest size. A coupling is the size of eQVzz/h, for the isotope's tabulated quadrupole moment Q (Stone, IAEA, INDC(NDS)-0833, 2021). A site's number counts its element's sites in the structure's order.", "Spin–orbit coupling is left out, which can move the gradients at and beside Ir. In our tests it moved some heavy elements' by next to nothing, and Bi's in Bi₂Se₃ by over half."], "caution": "Some of these results are doubtful; see the notes after them.", "structure": {"cell": {"a": 4.1, "b": 7.146, "c": 10.095}, "sites": [["La", "2a", 0, 0, 0], ["Ir", "4j", 0.5, 0, 0.2653], ["Ga", "2d", 0.5, 0, 0.5], ["Ga", "8l", 0, 0.194, 0.3478]], "relaxed_in": "r²SCAN", "starting_structure": "a calculated one from the Alexandria database"}, "values": {"sites": {"La": {"Vzz_1e21_V_per_m2": 15.0, "asymmetry": 0.2, "isotope": "139La", "quadrupole_coupling_size_MHz": 74.6, "highest_NQR_line_MHz": 15.9}, "Ir": {"Vzz_1e21_V_per_m2": -7.43, "asymmetry": 0.09, "Vzz_axis": "along c (towards a neighbouring Ga)", "isotope": "191Ir", "quadrupole_coupling_size_MHz": 147, "highest_NQR_line_MHz": 73.4}, "Ga1": {"Vzz_1e21_V_per_m2": -19.3, "asymmetry": 0.19, "isotope": "69Ga", "quadrupole_coupling_size_MHz": 79.7, "highest_NQR_line_MHz": 40.1}, "Ga2": {"Vzz_1e21_V_per_m2": 5.61, "asymmetry": 0.89, "isotope": "69Ga", "quadrupole_coupling_size_MHz": 23.2, "highest_NQR_line_MHz": 13.0}}}, "ground_state": {"method": "r²SCAN", "program": "dft", "energy_above_hull_meV_per_atom": 54, "magnetic_order": "none"}, "notes_on_the_results": {"notes": ["By Löwdin's projections in the DFT code, Ir's d orbitals hold 8.14 electrons, and dxy + dx²−y² − (dxz + dyz)/2 − dz² is +0.06, with z along the axis of Vzz. These counts move charge from anions to cations, so they compare only between sites with like neighbours, and to about 0.03 electron. A positive imbalance makes Vzz more positive, but uneven p orbitals, which aren't counted, often outweigh it.", "The gradient at Ir is less sure than the known error says.", "At La, Ga1 and Ga2, a coarser mesh of k-points may change the gradient by up to a quarter, or by 0.04 × 10²¹ V/m² where it is small.", "Where the asymmetry is near 1, Vzz's sign and axis say little."]}, "run_times": {"this_property": ["r²SCAN single point with electric field gradients (8 atoms, 2,560 k-points): 45 s on 4 vCPUs (Intel Xeon).", "r²SCAN single point with electric field gradients on a coarser k-mesh as a check (8 atoms, 1,536 k-points): 46 s on 4 vCPUs (Intel Xeon).", "r²SCAN single point (8 atoms, 576 k-points): 27 s on 4 vCPUs (AMD EPYC).", "Together these used 7.9 vCPU-minutes."]}}